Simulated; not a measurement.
{"formula": "Na2VBr4", "space_group": "Cmmm", "property": "magnetocrystalline anisotropy and orbital moments", "method": {"name": "r²SCAN with spin–orbit coupling, in the projected form, by second variation", "program": "dft", "known_error": "On insulators with first-row d³ or high-spin d⁵ ions in our tests, it missed the measured anisotropy by up to 0.35 meV per magnetic atom. On eight of those in the DFT code, second variation missed by up to 0.13 meV, which was half of that crystal's measured value, and gave the wrong sign for one with a tiny anisotropy. r²SCAN has no unique form for spins that can tilt. On 60 random magnets with small cells, in the DFT code but with older PAW data and coarser k-meshes, the spin–orbit part in its multicollinear form, which we trust less, differed from the projected form's by a median of 21%, and had the other sign for 6. In the projected form, second variation came within 10% of self-consistent runs for 56 of the 58 of those that had both."}, "notes": ["These values belong to the calculated collinear order, which may well not be the real one, and another order would have others.", "The anisotropy is for 0 K, and includes the dipolar energy. We haven't tested the orbital moments against measurements.", "The remaining notes are on the crystal's structure and ground state.", "In our tests on five chlorides and bromides, the gap in r²SCAN with a U was up to 1.5 eV too narrow.", "r²SCAN+U+rVV10 can choose the wrong magnetic order, or give one to a crystal that really has none."], "caution": "Some of these results are doubtful; see the notes after them.", "structure": {"cell": {"a": 8.36, "b": 11.569, "c": 3.963}, "sites": [["Na", "4e", 0.25, 0.25, 0], ["V", "2c", 0.5, 0, 0.5], ["Br", "4g", 0.2819, 0, 0], ["Br", "4j", 0, 0.2688, 0.5]], "relaxed_in": "r²SCAN+U+rVV10 (U = 1 eV on V)", "starting_structure": "a calculated one, made by putting other elements into a structure from the Materials Project or the Crystallography Open Database and relaxing it with the learned potential PET-OMat"}, "values": {"anisotropy_constant_MJ_per_m3": 0.014, "anisotropy_energy_meV_per_magnetic_atom": 0.017, "easy_axis": "a", "hard_axis": "b", "direction_is_clear_of_the_known_error": false, "spin_magnetisation_T": 0.18, "orbital_moments_μB": {"spins along a": {"V": -0.006}, "spins along c": {"V": -0.007}}}, "ground_state": {"method": "r²SCAN+U+rVV10", "program": "dft", "energy_above_hull_meV_per_atom": 18, "magnetic_order": "ferromagnetic", "kind_of_order_is_decided_in_this_method": false}, "notes_on_the_results": {"notes": ["Spin–orbit coupling is added to the collinear state by second variation. In r²SCAN the spin moments within atomic spheres are V 2.60 μB. This calculation leaves out the U, so its moments and gap differ from the ground state's. Without spin–orbit coupling, and on a rough k-mesh, the gap is about 2.4 eV.", "The easiest direction comes out as a. Spins along c cost 0.0167 meV per magnetic atom more, and along b, the hardest, 0.0406. The barrier between the first two is K = 0.0140 MJ/m³, to within about 0.0001 from the k-points and their smearing. K is less than semilocal functionals usually miss by in an insulator, so which direction is easier isn't settled.", "In meV per magnetic atom, the energy along c less that along a is made of +0.0366 from spin–orbit coupling in second variation and −0.0199 from the dipolar fields between the atoms (without a sample's shape). Half the change in each element's spin–orbit energy is Na +0.0000, V +0.0178, Br +0.0185. That splits what two elements cause together equally between them, and would add up to the first part if second order were exact.", "Orbital moments are means over a site's atoms, projected on orthogonalised (Löwdin) atomic orbitals, in second variation, and positive where parallel to the atom's spin.", "The anisotropy field 2|K|/M would be 0.193 T and the hardness 0.73, but no field, magnetic hardness or energy product is given as a value, since K's sign isn't settled.", "The dipolar part is summed over the spin density of the run without spin–orbit coupling. It leaves out each atom's field on itself, taking an atom to be all the points that lie nearest to it. With touching spheres as the atoms, it would be −0.0187 meV per magnetic atom, in place of −0.0199.", "In its projected form, r²SCAN sees the spin density only along the direction that is being tested, so a tilt of the spins away from that direction has no exchange field.", "The finest k-mesh has 432 points, with a smearing of 0.05 eV. The directions are compared by their free energies at that smearing. The PAW data and the cutoff, of 429 eV, are the defaults of the DFT code.", "The remaining notes are on the crystal's structure and ground state.", "The magnetic order is undecided, since the lowest states are too close to rank with confidence.", "The gap depends on the order: in r²SCAN+U+rVV10 and on the same k-points, another state, with opposed spins and no net moment, has a gap that is 0.20 eV wider."]}, "run_times": {"this_property": ["r²SCAN single point (7 atoms, 54 k-points, spin-polarised): 7 s on 4 vCPUs (Intel Xeon).", "NumPy and SciPy, dipolar sum over the spin density: 3 s on 4 vCPUs (Intel Xeon).", "r²SCAN single point with force-theorem magnetic anisotropy, continued from the converged state (7 atoms, 54 k-points, 432-point k-mesh for the non-self-consistent bands, spin-polarised): 32 s on 4 vCPUs (Intel Xeon).", "Together these used 2.8 vCPU-minutes."]}}